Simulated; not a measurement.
{"formula": "C10H10N8Ni", "space_group": "P-1", "property": "electric field gradients and quadrupole couplings", "method": {"name": "r²SCAN+rVV10", "program": "our DFT code", "known_error": "In our tests on 74 crystals, none a known magnet or with a U, 83 quadrupole couplings lay typically 10% from the measured ones, but small ones can be far off, and in four salts with nearly degenerate d orbitals Fe's Mössbauer splittings were mostly 1.6 to 3 times too large."}, "notes": ["The gradients are for atoms at rest. Vzz is the tensor's principal value of largest size. A coupling is the size of eQVzz/h, for the isotope's tabulated quadrupole moment Q (Stone, IAEA, INDC(NDS)-0833, 2021). A site's number counts its element's sites in the structure's order.", "The gradient at Ni is less sure than the known error says. In our repeats of gradients over 0.3 × 10²¹ V/m² that passed our other checks, our DFT code's and VASP's sizes differed by over a quarter at 17 of 48 sites of Ni and 12 of 44 of Ir, against 4% of all others.", "The gradients are those of the magnetic state, whose order, uneven filling of the orbitals or slight distortion can give a site a gradient or an asymmetry that the structure's symmetry forbids. Where it makes a site's atoms differ, the largest is given. An NQR line leaves out the hyperfine field of that order, which would split it.", "Our tests had no ²H, and no ¹⁴N in a molecule. Where water or a CH₃, NH₃ or NH₄ group turns, a measured coupling is an average, and can be far smaller.", "The remaining notes are on the crystal's structure and ground state.", "r²SCAN makes azides too stable beside N₂. So an azide can seem stable though the real one would release energy by giving off N₂.", "Without a U, the gap in r²SCAN+rVV10 of a compound with moments on an open d shell can be several times too narrow.", "r²SCAN+rVV10 can choose the wrong magnetic order, or give one to a crystal that really has none."], "caution": "Some of these results are doubtful; see the notes after them.", "structure": {"cell": {"a": 7.963, "b": 8.867, "c": 10.142, "alpha": 83.84, "beta": 66.42, "gamma": 65.16}, "sites": [["Ni", "2i", 0.1994, 0.0194, 0.4759], ["C", "2i", 0.0787, 0.4448, 0.2254], ["C", "2i", 0.0875, 0.3361, 0.3337], ["C", "2i", 0.1686, 0.3795, 0.0835], ["C", "2i", 0.1957, 0.9397, 0.7744], ["C", "2i", 0.2519, 0.8445, 0.8794], ["C", "2i", 0.2607, 0.2077, 0.0556], ["C", "2i", 0.2649, 0.1079, 0.1704], ["C", "2i", 0.3277, 0.7068, 0.6237], ["C", "2i", 0.3532, 0.6728, 0.8526], ["C", "2i", 0.3878, 0.6027, 0.7232], ["N", "2i", 0.1097, 0.8594, 0.4115], ["N", "2i", 0.181, 0.1703, 0.3072], ["N", "2i", 0.1945, 0.7846, 0.2957], ["N", "2i", 0.2363, 0.8732, 0.6467], ["N", "2i", 0.2578, 0.1928, 0.5549], ["N", "2i", 0.279, 0.7113, 0.1842], ["N", "2i", 0.3803, 0.1588, 0.6027], ["N", "2i", 0.5001, 0.872, 0.3469], ["H", "2i", 0.0035, 0.5777, 0.2535], ["H", "2i", 0.0189, 0.381, 0.4461], ["H", "2i", 0.1168, 0.0742, 0.7912], ["H", "2i", 0.1672, 0.4607, -0.0042], ["H", "2i", 0.2178, 0.9036, 0.9804], ["H", "2i", 0.33, 0.152, 0.9463], ["H", "2i", 0.3387, -0.0265, 0.1532], ["H", "2i", 0.3522, 0.6585, 0.5208], ["H", "2i", 0.4029, 0.5958, 0.9313], ["H", "2i", 0.4603, 0.4688, 0.7003]], "relaxed_in": "r²SCAN+rVV10", "starting_structure": "a measured one from the Crystallography Open Database"}, "values": {"sites": {"Ni": {"Vzz_1e21_V_per_m2": -2.95, "asymmetry": 0.21, "isotope": "61Ni", "quadrupole_coupling_size_MHz": 11.6, "highest_NQR_line_MHz": 5.82}, "C1": {"Vzz_1e21_V_per_m2": 3.11, "asymmetry": 0.03}, "C2": {"Vzz_1e21_V_per_m2": 3.05, "asymmetry": 0.81}, "C3": {"Vzz_1e21_V_per_m2": 3.81, "asymmetry": 0.1}, "C4": {"Vzz_1e21_V_per_m2": 2.9, "asymmetry": 0.82}, "C5": {"Vzz_1e21_V_per_m2": 3.04, "asymmetry": 0.08}, "C6": {"Vzz_1e21_V_per_m2": 3.0, "asymmetry": 0.06}, "C7": {"Vzz_1e21_V_per_m2": 2.97, "asymmetry": 0.82}, "C8": {"Vzz_1e21_V_per_m2": 2.96, "asymmetry": 0.82}, "C9": {"Vzz_1e21_V_per_m2": 4.16, "asymmetry": 0.03}, "C10": {"Vzz_1e21_V_per_m2": 3.02, "asymmetry": 0.09}, "N1": {"Vzz_1e21_V_per_m2": 6.49, "asymmetry": 0.23, "Vzz_axis": "towards a neighbouring N", "isotope": "14N", "quadrupole_coupling_size_MHz": 3.21, "highest_NQR_line_MHz": 2.59}, "N2": {"Vzz_1e21_V_per_m2": -6.76, "asymmetry": 0.22, "Vzz_axis": "at 59° to its shortest bond (to C)", "isotope": "14N", "quadrupole_coupling_size_MHz": 3.34, "highest_NQR_line_MHz": 2.69}, "N3": {"Vzz_1e21_V_per_m2": -0.88, "asymmetry": 0.15, "Vzz_axis": "towards a neighbouring N", "isotope": "14N", "quadrupole_coupling_size_MHz": 0.435, "highest_NQR_line_MHz": 0.343}, "N4": {"Vzz_1e21_V_per_m2": -6.8, "asymmetry": 0.19, "Vzz_axis": "at 59° to its shortest bond (to C)", "isotope": "14N", "quadrupole_coupling_size_MHz": 3.36, "highest_NQR_line_MHz": 2.68}, "N5": {"Vzz_1e21_V_per_m2": 4.1, "asymmetry": 0.6, "Vzz_axis": "towards a neighbouring N", "isotope": "14N", "quadrupole_coupling_size_MHz": 2.03, "highest_NQR_line_MHz": 1.82}, "N6": {"Vzz_1e21_V_per_m2": -2.73, "asymmetry": 0.12, "Vzz_axis": "at 88° to its shortest bond (to N)", "isotope": "14N", "quadrupole_coupling_size_MHz": 1.35, "highest_NQR_line_MHz": 1.05}, "N7": {"Vzz_1e21_V_per_m2": -0.95, "asymmetry": 0.45, "Vzz_axis": "at 17° to its shortest bond (to N)", "isotope": "14N", "quadrupole_coupling_size_MHz": 0.47, "highest_NQR_line_MHz": 0.406}, "N8": {"Vzz_1e21_V_per_m2": 4.16, "asymmetry": 0.48, "Vzz_axis": "towards a neighbouring N", "isotope": "14N", "quadrupole_coupling_size_MHz": 2.06, "highest_NQR_line_MHz": 1.79}, "H1": {"Vzz_1e21_V_per_m2": 2.85, "asymmetry": 0.06, "isotope": "2H", "quadrupole_coupling_size_MHz": 0.197, "highest_NQR_line_MHz": 0.151}, "H2": {"Vzz_1e21_V_per_m2": 2.85, "asymmetry": 0.08, "isotope": "2H", "quadrupole_coupling_size_MHz": 0.197, "highest_NQR_line_MHz": 0.151}, "H3": {"Vzz_1e21_V_per_m2": 2.81, "asymmetry": 0.07, "isotope": "2H", "quadrupole_coupling_size_MHz": 0.194, "highest_NQR_line_MHz": 0.149}, "H4": {"Vzz_1e21_V_per_m2": 2.86, "asymmetry": 0.04, "isotope": "2H", "quadrupole_coupling_size_MHz": 0.197, "highest_NQR_line_MHz": 0.15}, "H5": {"Vzz_1e21_V_per_m2": 2.89, "asymmetry": 0.04, "isotope": "2H", "quadrupole_coupling_size_MHz": 0.2, "highest_NQR_line_MHz": 0.152}, "H6": {"Vzz_1e21_V_per_m2": 2.8, "asymmetry": 0.05, "isotope": "2H", "quadrupole_coupling_size_MHz": 0.194, "highest_NQR_line_MHz": 0.148}, "H7": {"Vzz_1e21_V_per_m2": 2.8, "asymmetry": 0.08, "isotope": "2H", "quadrupole_coupling_size_MHz": 0.194, "highest_NQR_line_MHz": 0.149}, "H8": {"Vzz_1e21_V_per_m2": 2.85, "asymmetry": 0.07, "isotope": "2H", "quadrupole_coupling_size_MHz": 0.197, "highest_NQR_line_MHz": 0.151}, "H9": {"Vzz_1e21_V_per_m2": 2.86, "asymmetry": 0.02, "isotope": "2H", "quadrupole_coupling_size_MHz": 0.198, "highest_NQR_line_MHz": 0.149}, "H10": {"Vzz_1e21_V_per_m2": 2.87, "asymmetry": 0.06, "isotope": "2H", "quadrupole_coupling_size_MHz": 0.198, "highest_NQR_line_MHz": 0.151}}}, "ground_state": {"method": "r²SCAN+rVV10", "program": "our DFT code", "energy_above_hull_meV_per_atom": 283, "magnetic_order": "antiferromagnetic"}, "notes_on_the_results": {"notes": ["By Löwdin's projections, N1's p orbital along the axis of Vzz holds 1.16 electrons, and the two across it 1.43 each on average; N2's p orbital along the axis of Vzz holds 1.55 electrons, and the two across it 1.19 each on average; N4's p orbital along the axis of Vzz holds 1.55 electrons, and the two across it 1.19 each on average. These counts move charge from anions to cations, so they compare only between sites with like neighbours, and to about 0.03 electron. In our tests such counts followed large changes of a gradient, but not always those of about 10%.", "Where the asymmetry is near 1, Vzz's sign and axis say little.", "The remaining notes are on the crystal's structure and ground state.", "Its volume ends 9% smaller and its cell's b ends 6% shorter than in the measured structure from which it began. The calculation leaves out thermal and zero-point expansion."]}, "run_times": {"this_property": ["Our DFT code, r²SCAN+rVV10 single point with electric field gradients (116 atoms, 40 k-points, spin-polarised): 5.5 min on 16 vCPUs (AMD EPYC).", "Our DFT code, r²SCAN+rVV10 single point (116 atoms, 40 k-points, spin-polarised): 6.9 min on 16 vCPUs (AMD EPYC).", "Together these used 3.3 vCPU-hours."]}}